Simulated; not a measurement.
{"formula": "RuPt8", "space_group": "I4/mmm", "property": "optical response and colour of a metal", "method": {"name": "r²SCAN", "program": "dft", "known_error": "In our tests on 21 metals, its reflectance near 633 nm missed the measured one by 4 percentage points in the median, but by 19 to 28 in copper, TiN and AuAl₂, and in an earlier test by 38 in VN."}, "notes": ["The spectrum is that of independent particles, without local fields or spin–orbit coupling. The free electrons' damping isn't calculated, but taken as 0.1 eV. The transitions between bands are smeared by 0.1 eV, and their lifetimes, which would smooth peaks and dips, are left out.", "A reflectance is a flat surface's at normal incidence, and the colour is that of its mirror reflection in daylight. They and ε are means over polarisations. The film is free-standing and has that mean ε, and the sunlight is AM1.5G. The sphere is far smaller than the wavelength, and a value for a range is a mean over photon energy.", "These are the figures of the magnetic order that is given, and can change much with that order. The plasma energy and colour can be far off if the moments are false.", "The lowest plasmon is taken as the first energy at which ε₁ rises through zero with an ε₂ under 2, or under 5 if that zero is sharp.", "The remaining notes are on the crystal's structure and ground state.", "The magnetic orders were compared without spin–orbit coupling, which is strong on Ru, and can change which is lowest.", "r²SCAN can give a metal moments that are too large, or that the real one lacks, and can choose the wrong order."], "structure": {"cell": {"a": 8.353, "c": 3.937}, "sites": [["Ru", "2a", 0, 0, 0], ["Pt", "8h", 0.3364, 0.3364, 0], ["Pt", "8i", 0.3307, 0, 0]], "relaxed_in": "r²SCAN", "starting_structure": "a calculated one, made by putting other elements into a structure from the Materials Project or the Crystallography Open Database and relaxing it with the learned potential PET-OMat"}, "values": {"unscreened_plasma_energy_of_free_electrons_eV": 6.71, "least_unscreened_plasma_energy_over_polarisations_eV": 6.65, "polarisation_of_plasmon_and_onset": "none, as they are those of the mean ε", "lowest_plasmon_eV": null, "interband_onset_eV": null, "reflectance_percent": {"450 nm": 70, "550 nm": 75, "633 nm": 76, "650 nm": 77}, "permittivity_at_633_nm": {"ε1": -24, "ε2": 28}, "interband_ε2": {"0.5 eV": 90, "0.75 eV": 93, "1 eV": 76, "1.25 eV": 58, "1.5 eV": 45, "2 eV": 26, "3 eV": 13, "5 eV": 4.9}, "plasmonic_quality_−ε1/ε2_at_633_nm": 0.86, "colour_CIELAB": {"L*": 89, "a*": 0, "b*": 3, "C*": 3}, "sunlight_absorbed_by_an_opaque_piece_percent": 23, "daylight_through_a_10_nm_film_percent": 15, "width_of_hyperbolic_range_eV": 0.0, "absorption_of_a_small_sphere_in_water_um2_per_um3": {"400 to 700 nm": 10, "700 to 1350 nm": 2.1}, "mean_interband_ε2_from_800_to_2500_nm": 72}, "ground_state": {"method": "r²SCAN", "program": "dft", "energy_above_hull_meV_per_atom": 0, "magnetic_order": "ferromagnetic"}, "notes_on_the_results": {"notes": ["The free electrons' plasma energy is 6.71 eV (6.6 across c and 6.8 along c). The mean ε₁ first rises through zero at 6.49 eV, but with an ε₂ of 3.4 that is too damped to count as a plasmon. With such a loss a zero counts only if its width is under a fifth of its energy, and this one's width is 3.16 eV. The mean ε has no plasmon up to 24 eV.", "The mean ε₂ of the transitions between bands is already over 1 at 0.3 eV, the lowest energy that is looked at, so no onset is given.", "The absorption of a small sphere of it in water has no strong, clear peak between 0.5 and 5 eV, but rises to 109 μm² per μm³ by 5 eV. The sphere's plasmon needs ε₁ near −3.5 and a small ε₂."]}, "run_times": {"this_property": ["r²SCAN single point with independent-particle optics (9 atoms, 648 k-points, 174 bands, k·p interpolation between the k-points, spin-polarised): 3.8 min on 4 vCPUs (AMD EPYC)."]}}